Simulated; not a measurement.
{"formula": "Bi2SnSe4", "space_group": "Cmcm", "property": "Bader charges", "method": {"name": "r²SCAN+rVV10, with Bader's analysis of the density", "program": "our DFT code", "known_error": "In our tests on over 100 crystals, our DFT code's and VASP's mean charges of an element differed by 0.01 e in the median, and by about 0.3 e at most, in perchlorates, where our DFT code's match a calculation with all the electrons."}, "notes": ["Sites are numbered by element in the order of the structure's list, and are given only where an element's atoms differ by 0.05 e or more.", "A Bader charge is not an oxidation state: in a salt it's usually smaller, and in an alloy it also counts how the atoms share the space.", "Our own script averages the atoms' charges, and gives any maximum of the density on a bond between two like atoms of a non-metal or metalloid to those atoms.", "The values leave out spin–orbit coupling.", "The remaining notes are on the crystal's structure and ground state.", "The ground state's two gaps alone don't show whether spin–orbit coupling has inverted the bands.", "Without spin–orbit coupling, the gap in r²SCAN+rVV10 of a compound of Pb, Bi or Po can be far wider than the real one, as it is in PbTe and Bi₂Te₃.", "With spin–orbit coupling a gap in r²SCAN+rVV10 is usually too narrow, unless the bands are inverted, so it needn't be nearer the real one than the gap without."], "values": {"mean_charges_e": {"Bi": 1.15, "Sn": 0.98, "Se": -0.82}, "charges_of_unlike_sites_e": {"Se1": -0.87, "Se2": -0.85, "Se3": -0.78}, "mean_basin_volumes_Å3": {"Bi": 23.5, "Sn": 25.3, "Se": 32.0}}, "structure": {"cell": {"a": 4.135, "b": 13.682, "c": 14.157}, "sites": [["Bi", "8f", 0, 0.3599, 0.0637], ["Sn", "4c", 0, 0.0939, 0.25], ["Se", "4a", 0, 0, 0], ["Se", "4c", 0, 0.457, 0.25], ["Se", "8f", 0, 0.2753, 0.6223]], "relaxed_in": "r²SCAN+rVV10", "starting_structure": "a calculated one from the Alexandria database"}, "ground_state": {"method": "r²SCAN+rVV10", "program": "our DFT code", "energy_above_hull_meV_per_atom": 41, "magnetic_order": "none"}, "notes_on_the_results": {"notes": ["The remaining notes are on the crystal's structure and ground state.", "Another structure of this formula, one built by analogy with a form of PbBi₂Se₄, in space group R-3m, lies 30 meV per atom below the crystal."]}, "run_times": {"this_property": ["Our DFT code, r²SCAN+rVV10 single point with Bader charges (14 atoms, 96 k-points): 49 s on 4 vCPUs (AMD EPYC)."]}}